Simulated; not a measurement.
{"formula": "NbFeRh6", "space_group": "P4/mmm", "property": "optical response and colour of a metal", "method": {"name": "r²SCAN", "program": "dft", "known_error": "In our tests on 21 metals, its reflectance near 633 nm missed the measured one by 4 percentage points in the median, but by 19 to 28 in copper, TiN and AuAl₂, and in an earlier test by 38 in VN."}, "notes": ["The spectrum is that of independent particles, without local fields or spin–orbit coupling. The free electrons' damping isn't calculated, but taken as 0.1 eV. The transitions between bands are smeared by 0.1 eV, and their lifetimes, which would smooth peaks and dips, are left out.", "A reflectance is a flat surface's at normal incidence, and the colour is that of its mirror reflection in daylight. They and ε are means over polarisations. The film is free-standing and has that mean ε, and the sunlight is AM1.5G. The sphere is far smaller than the wavelength, and a value for a range is a mean over photon energy. The dip is the lowest clear local minimum from 390 to 750 nm, and its place is only rough.", "These are the figures of the magnetic order that is given, and can change much with that order. The plasma energy and colour can be far off if the moments are false.", "The lowest plasmon is taken as the first energy at which ε₁ rises through zero with an ε₂ under 2, or under 5 if that zero is sharp. The strongest peak of energy loss can lie far higher. Over 8 eV ε₁ often grazes zero, so the plasmon can be many eV wide, and another zero could have counted. Its energy hasn't been tested against measurement.", "The remaining notes are on the crystal's structure and ground state.", "r²SCAN puts the magnetic metals Cr, Fe and Co too low in energy beside many of their compounds, so one that has been made can seem unstable, most of all where that element is among its competing phases.", "r²SCAN can give a metal moments that are too large, or that the real one lacks, and can choose the wrong order."], "values": {"unscreened_plasma_energy_of_free_electrons_eV": 5.39, "least_unscreened_plasma_energy_over_polarisations_eV": 5.14, "polarisation_of_plasmon_and_onset": "none, as they are those of the mean ε", "lowest_plasmon_eV": 9.64, "interband_onset_eV": null, "reflectance_percent": {"450 nm": 69, "550 nm": 68, "633 nm": 68, "650 nm": 68}, "permittivity_at_633_nm": {"ε1": -5.1, "ε2": 48}, "dip_in_reflectance": {"wavelength_nm": 700, "reflectance_percent": 66}, "interband_ε2": {"0.5 eV": 76, "0.75 eV": 69, "1 eV": 65, "1.25 eV": 57, "1.5 eV": 50, "2 eV": 47, "3 eV": 26, "5 eV": 6.4}, "plasmonic_quality_−ε1/ε2_at_633_nm": 0.1, "colour_CIELAB": {"L*": 86, "a*": 1, "b*": -1, "C*": 1}, "sunlight_absorbed_by_an_opaque_piece_percent": 30, "daylight_through_a_10_nm_film_percent": 9, "width_of_hyperbolic_range_eV": 0.0, "absorption_of_a_small_sphere_in_water_um2_per_um3": {"400 to 700 nm": 7.0, "700 to 1350 nm": 2.7}, "mean_interband_ε2_from_800_to_2500_nm": 63}, "structure": {"cell": {"a": 5.416, "c": 3.817}, "sites": [["Nb", "1a", 0, 0, 0], ["Fe", "1c", 0.5, 0.5, 0], ["Rh", "2f", 0, 0.5, 0], ["Rh", "4k", 0.2532, 0.2532, 0.5]], "relaxed_in": "r²SCAN", "starting_structure": "a calculated one from the Alexandria database"}, "ground_state": {"method": "r²SCAN", "program": "dft", "energy_above_hull_meV_per_atom": 14, "magnetic_order": "ferromagnetic"}, "notes_on_the_results": {"notes": ["The free electrons' plasma energy is 5.39 eV (5.5 across c and 5.1 along c). With the transitions between bands, the lowest plasmon lies at 9.64 eV, where the mean ε₁ rises through zero and ε₂, with the free electrons' part, is 1.7.", "The mean ε₂ of the transitions between bands is already over 1 at 0.3 eV, the lowest energy that is looked at, so no onset is given. A clear window, in which it stays under 1 just above the plasmon, is looked for only where the plasmon lies under 5 eV.", "At 633 nm, depending on the polarisation, it reflects 69% across c and 66% along c, a contrast of 4 points by the unrounded values.", "The absorption of a small sphere of it in water has no strong, clear peak between 0.5 and 5 eV, but rises to 60 μm² per μm³ by 5 eV. The sphere's plasmon needs ε₁ near −3.5 and a small ε₂.", "From 0.72 eV to 0.90 eV, ε₁ is negative for one polarisation and positive for another, and that is the widest of several such stretches. But to count as hyperbolic it has to be larger in size than ε₂ in both, and no such range is 0.05 eV wide. Within that stretch it comes nearest at 0.80 eV, where ε is −8.4 + 74i across c and 7.9 + 81i along c."]}, "run_times": {"this_property": ["r²SCAN single point with independent-particle optics (8 atoms, 896 k-points, 448-point k-mesh for the optics, 146 bands, k·p interpolation between the k-points, spin-polarised): 4.0 min on 4 vCPUs (AMD EPYC)."]}}